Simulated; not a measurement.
{"formula": "SrIn2Ge2", "space_group": "P-3m1", "property": "optical response and colour of a metal", "method": {"name": "r²SCAN", "program": "dft", "known_error": "In our tests on 21 metals, its reflectance near 633 nm missed the measured one by 4 percentage points in the median, but by 19 to 28 in copper, TiN and AuAl₂, and in an earlier test by 38 in VN."}, "notes": ["The spectrum is that of independent particles, without local fields or spin–orbit coupling. The free electrons' damping isn't calculated, but taken as 0.1 eV. The transitions between bands are smeared by 0.1 eV, and their lifetimes, which would smooth peaks and dips, are left out.", "A reflectance is a flat surface's at normal incidence, and the colour is that of its mirror reflection in daylight. They and ε are means over polarisations. The film is free-standing and has that mean ε, and the sunlight is AM1.5G. The sphere is far smaller than the wavelength, and a value for a range is a mean over photon energy.", "The lowest plasmon is taken as the first energy at which ε₁ rises through zero with an ε₂ under 2, or under 5 if that zero is sharp. The strongest peak of energy loss can lie far higher. Over 8 eV ε₁ often grazes zero, so the plasmon can be many eV wide, and another zero could have counted. Its energy hasn't been tested against measurement."], "values": {"unscreened_plasma_energy_of_free_electrons_eV": 1.58, "least_unscreened_plasma_energy_over_polarisations_eV": 1.12, "polarisation_of_plasmon_and_onset": "across c", "lowest_plasmon_eV": 12.5, "interband_onset_eV": null, "reflectance_percent": {"450 nm": 59, "550 nm": 51, "633 nm": 49, "650 nm": 49}, "permittivity_at_633_nm": {"ε1": 17, "ε2": 20}, "interband_ε2": {"0.5 eV": 10, "0.75 eV": 3.5, "1 eV": 2.6, "1.25 eV": 6.3, "1.5 eV": 12, "2 eV": 20, "3 eV": 24, "5 eV": 8.6}, "colour_CIELAB": {"L*": 77, "a*": 1, "b*": -6, "C*": 7}, "sunlight_absorbed_by_an_opaque_piece_percent": 52, "daylight_through_a_10_nm_film_percent": 18, "width_of_hyperbolic_range_eV": 0.0, "absorption_of_a_small_sphere_in_water_um2_per_um3": {"400 to 700 nm": 7.7, "700 to 1350 nm": 1.6}, "mean_interband_ε2_from_800_to_2500_nm": 5.9}, "structure": {"cell": {"a": 4.497, "c": 7.634}, "sites": [["Sr", "1a", 0, 0, 0], ["In", "2d", "1/3", "2/3", 0.3637], ["Ge", "2d", "1/3", "2/3", 0.7466]], "relaxed_in": "r²SCAN", "starting_structure": "a calculated one from the Alexandria database"}, "ground_state": {"method": "r²SCAN", "program": "dft", "energy_above_hull_meV_per_atom": 0, "magnetic_order": "none"}, "notes_on_the_results": {"notes": ["The free electrons' plasma energy is 1.58 eV (1.8 across c and 1.1 along c). The plasmon is given for light polarised across c, where the crystal conducts best. That polarisation's ε₁ first rises through zero at 0.52 eV, but with an ε₂ of 14 that is too damped to count as a plasmon. The lowest zero that is sharp, or has little loss, is the plasmon at 12.50 eV.", "Up to 8 eV, the mean ε₂ of the transitions between bands has a local peak of 31 at 2.7 eV. For light polarised across c, the ε₂ of the transitions between bands is already over 1 at 0.3 eV, the lowest energy that is looked at, so no onset is given. A clear window, in which it stays under 1 just above the plasmon, is looked for only where the plasmon lies under 5 eV.", "At 633 nm, depending on the polarisation, it reflects 47% across c and 54% along c, a contrast of 8 points by the unrounded values.", "The absorption of a small sphere of it in water has no strong, clear peak between 0.5 and 5 eV, but rises to 61 μm² per μm³ by 5 eV. The sphere's plasmon needs ε₁ near −3.5 and a small ε₂.", "From 3.11 eV to 3.38 eV, ε₁ is negative for one polarisation and positive for another, and that is the widest of several such stretches. But to count as hyperbolic it has to be larger in size than ε₂ in both, and no such range is 0.05 eV wide. Within that stretch it comes nearest at 3.24 eV, where ε is −5.0 + 23i across c and 2.3 + 18i along c."]}, "run_times": {"this_property": ["r²SCAN single point with independent-particle optics (5 atoms, 576 k-points, 43 empty bands): 22 min on 4 vCPUs (AMD EPYC)."]}}